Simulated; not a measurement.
{"formula": "YOAt", "space_group": "P4/nmm", "property": "one free layer's structure and bands, and the energy to peel it off the crystal", "method": {"name": "r²SCAN+rVV10, with HSE06 for the gap that is marked so", "program": "dft", "known_error": "In our tests its exfoliation energies lay within the wide scatter of measurements for three crystals and 35% under the one measurement for a fourth, the gaps of 11 monolayers were on average a fifth narrower than tunnelling spectra give on a substrate (which itself narrows them), and the ionisation energies of three dichalcogenides were within 0.15 eV of the usual values on a substrate, so that with the narrow gaps their affinities came out 0.4 to 0.6 eV too large, while wide-gap BN's ionisation energy was 1.5 eV too small. Those tests were all without HSE06."}, "notes": ["The layer's other figures leave out spin–orbit coupling.", "The layer was relaxed with about 14 Å of vacuum between its images, keeping its symmetry, and wasn't tested for distortions or unstable vibrations. Its cell is converged to about 0.3% by its stress, with any steps made between relaxations in fixed cells.", "The space group and the ground state are the bulk crystal's, as are the sizes of the errors in the later notes, though their warnings about the method hold for the layer too.", "The remaining notes are on the crystal's structure and ground state.", "Nearly all the compounds of At from which the hull is built are copies of like elements' compounds, so a missing competing phase is likelier than usual.", "Spin–orbit coupling, left out unless a result names it, is strong in At. In our r²SCAN tests it raised four astatides' formation energies by 0.2 eV per At atom, lowered KAtF₄'s by as much, and narrowed the astatides' gaps by up to 0.9 eV.", "The gap in r²SCAN+rVV10 is typically 20 to 30% too narrow, by our tests.", "With spin–orbit coupling a gap in r²SCAN+rVV10 is usually too narrow, so it needn't be nearer the real one than the gap without."], "caution": "Some of these results are doubtful; see the notes after them.", "structure": {"free_layer": {"layer_group_in_its_standard_setting": "p4/nmm", "cell": {"a": 3.963, "b": 3.963, "gamma": 90.0}, "columns": ["element", "x", "y", "height_Å"], "atoms": [["Y", 0.5, 0.5, -1.065], ["Y", 0.0, 0.0, 1.065], ["O", 0.0, 0.5, 0.0], ["O", 0.5, 0.0, 0.0], ["At", 0.0, 0.0, -3.076], ["At", 0.5, 0.5, 3.076]], "relaxed_in": "r²SCAN+rVV10"}, "bulk_crystal": {"origin_choice": 2, "cell": {"a": 3.963, "c": 9.478}, "sites": [["Y", "2c", 0.25, 0.25, 0.1122], ["O", "2a", 0.75, 0.25, 0], ["At", "2c", 0.25, 0.25, 0.6761]], "relaxed_in": "r²SCAN+rVV10", "starting_structure": "a guess, made by putting other elements into another crystal's structure, with its cell estimated from like compounds, by learned potentials and a fit to DFT's volumes"}}, "values": {"exfoliation_energy_meV_per_Å2": 17.0, "exfoliation_energy_meV_per_atom": 45, "layer_band_gap_eV": 3.27, "layer_gap_is_direct": false, "layer_least_direct_gap_eV": 3.72, "layer_valence_top_at": "a point 0.9 of the way from Γ to X", "layer_conduction_bottom_at": "a point 0.8 of the way from Γ to M", "layer_band_gap_hse06_eV": 3.76, "layer_band_gap_with_spin_orbit_eV": 2.72, "layer_ionisation_energy_eV": 5.81, "layer_electron_affinity_eV": 2.54, "layer_magnetic_order": "none", "layer_thickness_between_outermost_nuclei_Å": 6.15, "layer_strain_when_freed_percent": 0.0, "layer_spacing_in_the_crystal_Å": 9.48, "shortest_contact_between_layers_Å": 4.36}, "ground_state": {"method": "r²SCAN+rVV10", "program": "dft", "energy_above_hull_meV_per_atom": 0, "magnetic_order": "none"}, "notes_on_the_results": {"notes": ["Where the edges lie is less sure than the gap, since other valleys may come close.", "In HSE06, by the DFT code, at the same positions and without spin–orbit coupling, the layer's gap is 3.76 eV, indirect by 0.34 eV. The crystal's gap in HSE06 is 3.61 eV.", "In the DFT code's r²SCAN+rVV10, the layer's gap is 2.72 eV with spin–orbit coupling and 3.27 eV without.", "The shortest contact between the crystal's layers is At–At, which may be partly a chemical bond, unlike those in the van der Waals crystals of our tests."]}, "run_times": {"this_property": ["r²SCAN+rVV10 single point, 5 runs (6 atoms): from 8 s (108 k-points) to 21 s (25 k-points, cell with vacuum) on 4 vCPUs (Intel Xeon), summing to 68 s.", "r²SCAN+rVV10 relaxation in a fixed cell, 2 runs (6 atoms, 36 k-points, cell with vacuum): 31 s (3 steps) and 35 s (4 steps) on 4 vCPUs (Intel Xeon).", "r²SCAN+rVV10 single point with band energies, 6 runs (6 atoms, cell with vacuum): from 17 s (36 k-points, bands at 31 k-points) to 38 s (32 k-points, bands at 48 k-points) on 4 vCPUs (Intel Xeon), summing to 2.5 min.", "HSE06 single point with band energies, 2 runs (6 atoms): 13 s (25 k-points, bands at 3 k-points, cell with vacuum) and 16 s (36 k-points, bands at 1 k-point) on 16 vCPUs.", "r²SCAN+rVV10+SOC single point with band energies, 2 runs (6 atoms, 25 k-points, cell with vacuum): 27 s (bands at 12 k-points) and 5.8 min (with a search for the band edges over many further k-points) on 16 vCPUs (Intel Xeon).", "Together these used 2.1 vCPU-hours."]}}